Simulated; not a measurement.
{"formula": "LaMn2Al2C", "space_group": "P4/mmm", "property": "relaxed structure and formation energy", "method": {"name": "r²SCAN", "program": "dft", "known_error": "On magnetic metals in our tests, it missed measured formation enthalpies by 0.08 eV per atom and volumes by 2% on average. Its competing phases and elements may have used any of our builds. Put on one zero, their energies agreed within 0.13 meV per atom in nine of ten, but about one magnetic run in fifty ended in another state."}, "notes": ["A learned potential took the relaxation's first steps, and DFT finished it. No distortion of lower symmetry was looked for, except any that an order of spins or orbitals brings, so the crystal may be unstable against one.", "The hull is built from a list of measured and predicted phases of these elements, in the same method. Most of those were relaxed by a learned potential and then loosely by DFT, which in a few left the potential's cell as it was.", "In our tests the cohesive energies of 22 transition metals missed by 0.4 eV per atom on average, and a compound carries its elements' errors in proportion.", "The states at the Fermi level are averaged over about 0.1 eV.", "Our list of phases has no other structure of this formula, so none was compared.", "r²SCAN can give a metal moments that are too large, or that the real one lacks, and can choose the wrong order."], "structure": {"cell": {"a": 4.114, "c": 5.818}, "sites": [["La", "1a", 0, 0, 0], ["Mn", "2e", 0, 0.5, 0.5], ["Al", "2h", 0.5, 0.5, 0.2294], ["C", "1b", 0, 0, 0.5]], "relaxed_in": "r²SCAN", "before_relaxation": {"source": "a calculated one from the Alexandria database", "space_group": "P4/mmm", "cell": {"a": 3.97, "c": 5.797}, "sites": [["La", "1a", 0, 0, 0], ["Mn", "2e", 0, 0.5, 0.5], ["Al", "2h", 0.5, 0.5, 0.2427], ["C", "1b", 0, 0, 0.5]]}}, "values": {"formation_energy_eV_per_atom": -0.257, "energy_above_hull_meV_per_atom": 97, "cohesive_energy_eV_per_atom": 4.46, "band_gap_eV": 0.0, "states_at_fermi_level_per_eV_per_atom": 0.38, "unenhanced_sommerfeld_coefficient_mJ_per_K2_per_mol_of_atoms": 0.91, "density_g_per_cm3": 5.31, "volume_Å3_per_atom": 16.41, "magnetic_order": "antiferromagnetic", "kind_of_order_is_decided_in_this_method": true, "net_moment_μB_per_formula_unit": 0.0, "dimensions_of_bonding": 3, "is_polar": false, "nearest_neighbours_Å": {"Mn–C": 2.06, "Mn–Al": 2.59, "La–C": 2.91}, "neighbours": {"La": "2 C at 2.91 Å (180° apart) and 8 Al at 3.20 Å", "Mn": "2 C at 2.06 Å (180° apart), 4 Al at 2.59 Å and 4 Mn at 2.91 Å", "Al": "4 Mn at 2.59 Å, 1 Al at 2.67 Å and 4 La at 3.20 Å [1 more Al at 3.15 Å]", "C": "4 Mn at 2.06 Å and 2 La at 2.91 Å [CMn₄La₂ octahedron]"}, "shortest_distances_of_other_pairs_Å": {"La–Mn": 3.56}, "lowest_mixture_of_other_formulas": [{"formula": "MnAl", "space_group": "P4/mmm", "share_of_atoms": 0.306, "formation_energy_eV_per_atom": -0.324, "structure_is_from": "the Materials Project"}, {"formula": "La11Mn3C18", "space_group": "R-3", "share_of_atoms": 0.296, "formation_energy_eV_per_atom": -0.378, "structure_is_from": "the Materials Project"}, {"formula": "Mn3Al", "space_group": "I4/mmm", "share_of_atoms": 0.204, "formation_energy_eV_per_atom": -0.186, "structure_is_from": "our own calculations"}, {"formula": "LaAl2", "space_group": "Fd-3m", "share_of_atoms": 0.194, "formation_energy_eV_per_atom": -0.541, "structure_is_from": "the Materials Project"}], "energy_above_that_mixture_meV_per_atom": 97}, "notes_on_the_results": {"notes": ["The formation energy is relative to double hcp La, antiferromagnetic δ-Mn (lower in r²SCAN than its usual form), fcc Al and graphite."]}, "run_times": {"relaxation_and_ground_state": ["The learned potential PET-OMat, first guess at the structure, which DFT may not use (6 atoms): 8 s on 4 vCPUs (AMD EPYC).", "r²SCAN single point, 21 runs: from 9 s (6 atoms, 490 k-points, light settings) to 23 s (6 atoms, 864 k-points, spin-polarised) on 4 vCPUs (AMD EPYC), summing to 5.1 min.", "r²SCAN single point, 10 runs (spin-polarised): from 6 s (12 atoms, 250 k-points, light settings) to 15 s (24 atoms, 128 k-points, light settings) on 16 vCPUs, summing to 96 s.", "r²SCAN relaxation (6 atoms, 392 k-points, spin-polarised, 5 steps): 17 s on 4 vCPUs (AMD EPYC).", "r²SCAN relaxation, 7 runs (spin-polarised): from 9 s (6 atoms, 392 k-points, 4 steps) to 15 s (12 atoms, 432 k-points, 5 steps) on 16 vCPUs (AMD EPYC), summing to 90 s.", "r²SCAN single point with band energies (12 atoms, 432 k-points, bands at 115 k-points, spin-polarised): 19 s on 16 vCPUs (AMD EPYC).", "Together these used 77 vCPU-minutes."]}}